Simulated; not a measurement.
{"formula": "Mn4Co3Ni", "space_group": "I4/mmm", "property": "Bader charges", "method": {"name": "r²SCAN, with Bader's analysis of the density", "program": "our DFT code", "known_error": "In our tests on over 100 crystals, our DFT code's and VASP's mean charges of an element differed by 0.01 e in the median, and by about 0.3 e at most, in perchlorates, where our DFT code's match a calculation with all the electrons."}, "notes": ["A Bader charge is not an oxidation state: in a salt it's usually smaller, and in an alloy it also counts how the atoms share the space.", "Our own script averages the atoms' charges, and gives any maximum of the density on a bond between two like atoms of a non-metal or metalloid to those atoms.", "Electrons between the atoms, as in an electride, count as an atom's unless the density has a maximum there.", "The remaining notes are on the crystal's structure and ground state.", "r²SCAN puts the magnetic metals Cr, Fe and Co too low in energy beside many of their compounds, so one that has been made can seem unstable, most of all where that element is among its competing phases.", "r²SCAN can give a metal moments that are too large, or that the real one lacks, and can choose the wrong order.", "r²SCAN's large moments on Mn made several metals' volumes over 5% too large in our tests."], "values": {"mean_charges_e": {"Mn": 0.51, "Co": -0.47, "Ni": -0.6}, "mean_basin_volumes_Å3": {"Mn": 10.7, "Co": 12.6, "Ni": 13.0}}, "structure": {"cell": {"a": 4.046, "c": 11.446}, "sites": [["Mn", "8g", 0, 0.5, 0.1266], ["Co", "2a", 0, 0, 0], ["Co", "4e", 0, 0, 0.25], ["Ni", "2b", 0, 0, 0.5]], "relaxed_in": "r²SCAN", "starting_structure": "a calculated one from the Alexandria database"}, "ground_state": {"method": "r²SCAN", "program": "our DFT code", "energy_above_hull_meV_per_atom": 48, "magnetic_order": "ferromagnetic"}, "run_times": {"this_property": ["Our DFT code, r²SCAN single point with Bader charges (8 atoms, 864 k-points, spin-polarised): 79 s on 4 vCPUs (AMD EPYC)."]}}